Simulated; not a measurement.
{"formula": "KBaUBr6", "space_group": "P-31c", "property": "orbital make-up of the electronic states", "method": {"name": "r²SCAN+U (U = 1 eV on uranium), with Löwdin's projections of the states", "program": "dft", "known_error": "We haven't tested it with a U on an f shell, and without a U another choice of orbitals often changes a share by 10 to 60% of itself, and typically moves a centre by 0.1 eV, or by 0.3 for an early metal's d and 0.7 for a metal's p."}, "notes": ["The DFT code projects the states on free atoms' orbitals, made orthogonal by Löwdin's method, and our own script averages over energy, so counts and shares are approximate.", "A shell's centre is the mean energy of the middle 80% of its filled states, over all its element's atoms, and its marks are the means around their 10% and 90% points. Its count includes its share of the bonds, so a formally empty shell has one too.", "Energies are from the valence-band top, and states are counted down to −12 eV, or −17 for K 3p, Ba 5p, U 6d and Br 4p. A shell may have gaps between its marks, so its centre is a mean and needn't be a level. Weight in a distant band can pull a mark far out, and the centre too.", "The U lowers the filled states of the shell that it acts on and raises the empty ones, so these figures depend on its size.", "In reality the 5f states of U are much changed by spin–orbit coupling and by correlation, which are left out, so their figures are only a rough guide.", "The shares of the highest filled and the lowest empty state are means over any states that are degenerate with them. Those within 0.3 eV can differ, since a flatter band nearby can outweigh that state.", "The rest of the states lies in shells that aren't named, such as most elements' outer s, or in no orbital, as between the atoms. Most metals' empty p shells aren't projected on, so their neighbours' counts and shares take in part of that weight.", "The empty d shell of Ba is projected on for the shares, and not for the counts.", "The d shells of Ba and U are wide enough to take in part of the neighbours' states, so their weight in the filled states can be too high.", "These states are calculated without spin–orbit coupling, which would split Ba 5p and Br 4p.", "The remaining notes are on the crystal's structure and ground state.", "The ground state's moments on uranium are the spins alone, without the orbital moments that spin–orbit coupling brings. The real moments on uranium, and their order, may be quite different, or they may vanish.", "In our tests on UO₂, CeO₂ and CeF₃, the gap in r²SCAN+U was about 1 to 3 eV too narrow (against the measured gaps in Chen and Kaltsoyannis, J. Phys. Chem. C 126, 11426, 2022; Lukens et al., Chemical Science, 2023; and Itoh et al., Journal of Luminescence, 2009).", "With spin–orbit coupling a gap in r²SCAN+U is usually too narrow, so it needn't be nearer the real one than the gap without.", "r²SCAN+U can choose the wrong magnetic order, or give one to a crystal that really has none."], "caution": "The crystal's structure or ground state is in some doubt; see the notes after the results.", "structure": {"cell": {"a": 8.055, "c": 13.403}, "sites": [["K", "2b", 0, 0, 0], ["Ba", "2c", "1/3", "2/3", 0.25], ["U", "2d", "2/3", "1/3", 0.25], ["Br", "12i", 0.0282, 0.3698, 0.6272]], "relaxed_in": "r²SCAN+U (U = 1 eV on uranium)", "starting_structure": "a calculated one from the Alexandria database"}, "values": {"filled_shells": {"K 3p": {"electrons_per_atom": 6.0, "centre_eV": -14.18, "lower_mark_eV": -14.2, "upper_mark_eV": -14.2}, "Ba 5p": {"electrons_per_atom": 6.0, "centre_eV": -13.4, "lower_mark_eV": -14.1, "upper_mark_eV": -13.4}, "U 6d": {"electrons_per_atom": 1.7, "centre_eV": null, "lower_mark_eV": null, "upper_mark_eV": -3.3}, "U 5f": {"electrons_per_atom": 3.2, "centre_eV": -0.08, "lower_mark_eV": -1.8, "upper_mark_eV": 0.0}, "Br 4p": {"electrons_per_atom": 5.6, "centre_eV": -3.26, "lower_mark_eV": -4.0, "upper_mark_eV": -2.6}}, "shares_within_0.3_eV_of_the_valence_band_top_percent": {"U 5f": 95, "Br 4p": 4}, "shares_within_0.3_eV_of_the_conduction_band_bottom_percent": {"U 5f": 69, "U 6d": 15, "Ba 5d": 7, "Br 4p": 5, "the rest": 4}, "shares_of_the_highest_filled_state_percent": {"U 5f": 94, "Br 4p": 5}, "shares_of_the_lowest_empty_state_percent": {"U 6d": 35, "U 5f": 33, "Ba 5d": 20, "Br 4p": 6, "the rest": 6}, "other_spins_edge_below_the_valence_band_top_eV": 2.42, "other_spins_edge_above_the_conduction_band_bottom_eV": 0.34, "top_and_bottom_have_opposite_spins": false}, "ground_state": {"method": "r²SCAN+U", "program": "dft", "energy_above_hull_meV_per_atom": 56, "magnetic_order": "ferromagnetic", "kind_of_order_is_decided_in_this_method": false}, "notes_on_the_results": {"notes": ["Part of U 6d lies far down, among the s bands, which pull its lower mark down to −15.5 eV, and can pull its centre too, which comes out at −5.33 eV, so neither is given as a value.", "The highest energy at which K 3p holds most of the states is −14.15 eV, and the next band begins 0.65 eV above that. The highest energy at which Ba 5p holds most of the states is −13.35 eV, and the next band begins 8.85 eV above that.", "The remaining notes are on the crystal's structure and ground state.", "The magnetic order is undecided, since the lowest states are too close to rank with confidence. The spins lie 8.1 Å or more apart and hardly couple, so they would be paramagnetic at all but the lowest temperatures.", "The electrons with a U may settle in several states, and this is the lowest that a search found in this cell."]}, "run_times": {"this_property": ["r²SCAN+U single point with density of states, 2 runs (18 atoms, 48 k-points, 320-point k-mesh for the density of states, spin-polarised): 57 s to 2.1 min each on 16 vCPUs.", "Of these, the runs added for the analysis of the shells (methods run: r²SCAN+U) used 33 vCPU-minutes.", "Of these, the runs added for the analysis of the band edges (methods run: r²SCAN+U) used 15 vCPU-minutes.", "A calculation may also rest on runs that weren't added for it."]}}